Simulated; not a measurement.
{"formula": "Tl2CeSe3", "space_group": "C2/m", "property": "orbital make-up of the electronic states", "method": {"name": "r²SCAN+rVV10, with Löwdin's projections of the states", "program": "our DFT code", "known_error": "In our tests on 61 crystals, our DFT code and VASP agreed within 0.05 eV on a centre and 1 point on a share nine times in ten, but another choice of orbitals often changes a share by 10 to 60% of itself, and typically moves a centre by 0.1 eV, or by 0.3 for an early metal's d and 0.7 for a metal's p."}, "notes": ["Our DFT code projects the states on free atoms' orbitals, made orthogonal by Löwdin's method, and our own script averages over energy, so counts and shares are approximate.", "A shell's centre is the mean energy of the middle 80% of its filled states, over all its element's atoms, and its marks are the means around their 10% and 90% points. Its count includes its share of the bonds, so a formally empty shell has one too.", "Energies are from the valence-band top, and states are counted down to −12 eV, or −17 for Tl 6s, Tl 6p, Ce 5d and Se 4p. A shell may have gaps between its marks, so its centre is a mean and needn't be a level. Weight in a distant band can pull a mark far out, and the centre too.", "The shares of the highest filled and the lowest empty state are means over any states that are degenerate with them. Those within 0.3 eV can differ, since a flatter band nearby can outweigh that state.", "The rest of the states lies in shells that aren't named, such as most elements' outer s, or in no orbital, as between the atoms. Most metals' empty p shells aren't projected on, so their neighbours' counts and shares take in part of that weight.", "The d shell of Ce is wide enough to take in part of the neighbours' states, so its weight in the filled states can be too high.", "These states are calculated without spin–orbit coupling, which would split Ce 4f, Se 4p and Tl 6p.", "The remaining notes are on the crystal's structure and ground state.", "r²SCAN leaves the 4f electron of trivalent Ce at the Fermi level, which can make an insulator a metal. A partly filled 4f shell has several states in r²SCAN, and a calculation can end in one that is up to 0.1 eV per atom above the lowest."], "caution": "The crystal's structure or ground state is in some doubt; see the notes after the results.", "values": {"filled_shells": {"Tl 6s": {"electrons_per_atom": 1.9, "centre_eV": -4.27, "lower_mark_eV": -5.7, "upper_mark_eV": -0.6}, "Tl 6p": {"electrons_per_atom": 1.0, "centre_eV": null, "lower_mark_eV": null, "upper_mark_eV": -1.3}, "Ce 5d": {"electrons_per_atom": 2.1, "centre_eV": null, "lower_mark_eV": null, "upper_mark_eV": -0.9}, "Ce 4f": {"electrons_per_atom": 1.0, "centre_eV": -1.05, "lower_mark_eV": -2.0, "upper_mark_eV": -0.4}, "Se 4p": {"electrons_per_atom": 4.4, "centre_eV": -1.96, "lower_mark_eV": -3.8, "upper_mark_eV": -0.8}}, "shares_within_0.3_eV_of_the_valence_band_top_percent": {"Se 4p": 43, "Tl 6s": 28, "Ce 4f": 13, "Ce 5d": 11, "Tl 6p": 3, "the rest": 2}, "shares_within_0.3_eV_of_the_conduction_band_bottom_percent": {"Ce 4f": 96, "Se 4p": 2, "Tl 6p": 1, "Ce 5d": 1}, "shares_of_the_highest_filled_state_percent": {"Se 4p": 41, "Tl 6s": 32, "Ce 5d": 13, "Ce 4f": 12, "Tl 6p": 1, "the rest": 1}, "shares_of_the_lowest_empty_state_percent": {"Ce 4f": 99, "Tl 6p": 1}}, "structure": {"cell": {"a": 7.57, "b": 12.833, "c": 7.85, "beta": 107.66}, "sites": [["Tl", "2a", 0, 0, 0], ["Tl", "2d", 0, 0.5, 0.5], ["Tl", "4g", 0, 0.348, 0], ["Ce", "4h", 0, 0.1694, 0.5], ["Se", "4i", 0.1981, 0, 0.7032], ["Se", "8j", 0.2389, 0.1859, 0.2774]], "relaxed_in": "r²SCAN+rVV10", "starting_structure": "a calculated one from the Alexandria database"}, "ground_state": {"method": "r²SCAN+rVV10", "program": "our DFT code", "energy_above_hull_meV_per_atom": 13, "magnetic_order": "none"}, "notes_on_the_results": {"notes": ["Part of Tl 6p lies far down, among the s bands, which pull its lower mark down to −12.2 eV, and can pull its centre too, which comes out at −3.82 eV, so neither is given as a value.", "Part of Ce 5d lies far down, among the s bands, which pull its lower mark down to −11.3 eV, and can pull its centre too, which comes out at −3.22 eV, so neither is given as a value.", "The remaining notes are on the crystal's structure and ground state.", "In r²SCAN+rVV10, a gap as narrow as this crystal's is often half the real one, or less.", "Its Ce comes out tetravalent, with no moment, which is doubtful in a compound without N, O, F or Cl: in our tests Ce was trivalent in all 30 such compounds that had a gap and a measured structure, though most of their formulas ask for that. So the real crystal, if it exists, may have moments on Ce, and then a narrower gap or none, whatever the method's usual error."]}, "run_times": {"this_property": ["Our DFT code, r²SCAN+rVV10 single point with density of states (12 atoms, 100 k-points, 648-point k-mesh for the density of states): 70 s on 16 vCPUs (Intel Xeon)."]}}